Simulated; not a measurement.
{"formula": "CeO2", "space_group": "Fm-3m", "property": "a dopant's or impurity's charge states, levels and formation energy", "of": {"defect": "Nb on Ce's site"}, "series": ["Guests on Ce's site in CeO2 (Fm-3m)", "Nb on Ce's site in different crystals"], "results": {"r²SCAN": {"method": {"name": "r²SCAN supercell at one k-point, searched from several starting structures in PBEsol, corrected for its size, and set against HSE06's band edges, with the energies of the states that are stable or nearly so from a larger supercell of 117 atoms", "program": "VASP 6.6.1 for the supercells and the alignment of the band edges, and our DFT code for the host's permittivities, gap in HSE06 and competing phases, with our own scripts for the search, the relaxations and the size correction", "known_error": "As it's run here, against 33 measured levels of 4d and 5d metals on a site (21 in Si or Ge), this method was 0.18 eV off on average, or 14% of the gap (35% at worst), and mostly too high, where guessing mid-gap is 26% off. Any that it didn't find in the gap (5) count as at its edge. That passed our mark. As it's run here, 16 levels of single donors were 0.12 eV from measured ones on average, or 39% of their mean depth. It gave no value for 4 more, which may be the harder ones. The tests of the method as it's run here weren't blind: the calculation, and our rules for which values count, were refined after results on those cases had been seen, though nothing was fitted to them. With earlier builds and no larger supercell, a blind test missed our pass mark on 20 donors, whose depths were 0.15 eV from measured ones on average (75% of the mean depth). Formation energies were checked only for 8 interstitial 3d metals in Si, and were 0.43 eV (16%) from measured ones on average, and mostly too low.", "formation_energies": "They are VASP's, all lowered by 0.02 eV, which is our DFT code's difference from it on single points at a charge of +1, each with its own elements. That is because VASP's PAW files here are lighter."}, "values": {"host_band_gap_in_HSE06_eV": 3.63, "stable_charges": [1], "further_charges_may_be_stable": true, "transition_levels": [], "formation_energy_with_fermi_level_at_valence_band_top_eV": {"+1": -1.86}, "formation_energy_with_fermi_level_in_mid_gap_eV": -0.04, "growth_for_these_energies": {"favours_the_defect": "most", "chemical_potentials_from_elements_at_0_K_eV": {"Nb": -2.62, "Ce": -4.6}, "in_equilibrium_with": ["solid CeNbO₄ from the Materials Project"]}}, "bader_charges": {"method": "Bader's partition of r²SCAN's density in our DFT code, on VASP's structures and spins, in units of e. They are usually much smaller than formal charges.", "by_the_cell's_charge": {"+2": {"guest": 2.84, "atom_that_it_replaces": 2.41, "nearest_neighbours": [{"element": "O", "count": 4, "mean_charge": -1.16, "in_the_perfect_crystal": -1.2}]}, "+1": {"guest": 2.83, "atom_that_it_replaces": 2.41, "nearest_neighbours": [{"element": "O", "count": 4, "mean_charge": -1.2, "in_the_perfect_crystal": -1.2}]}}}, "second_code": {"method": "Our DFT code repeated the stable states in r²SCAN as single points on VASP's structures and spins, with its own PAW files and its own energies of the elements. It then searched each for a lower electronic state, with the spin free and the atoms held. The structures, the band edges, any change in a larger supercell and any hydrogen-like estimate are taken from the first calculation, so those aren't checked. For a localised carrier only the closed shell at its structure was repeated, since its energy is taken from that.", "formation_energy_from_the_elements_in_mid_gap": {"VASP_eV": 1.97, "dft_eV": 1.95, "difference_as_percent": -1.2}, "search_by_charge": {"+2": "It found no state more than 0.05 eV lower.", "+1": "It found no state more than 0.05 eV lower."}}}, "HSE06": {"method": {"name": "HSE06 supercell at one k-point, with the atoms relaxed from where r²SCAN left them after a search in PBEsol, and corrected for its size, with r²SCAN's changes of energy in a larger supercell of 117 atoms", "program": "Our DFT code, after the semilocal runs in VASP 6.6.1, with our own scripts for the search, the relaxations and the size correction", "known_error": "As it's run here, against 33 measured levels of 4d and 5d metals on a site (21 in Si or Ge), this method was 0.12 eV off on average, or 10% of the gap (32% at worst), and mostly too high, where guessing mid-gap is 26% off. Any that it didn't find in the gap (6) count as at its edge. That passed our mark. As it's run here, 19 levels of single donors were 0.10 eV from measured ones on average, or 32% of their mean depth. It gave no value for 1 more, which may be the harder ones. The tests of the method as it's run here weren't blind: the calculation, and our rules for which values count, were refined after results on those cases had been seen, though nothing was fitted to them. With an earlier build of VASP, no larger supercell and the atoms held, a blind test missed our pass mark on 20 donors, whose depths were 0.13 eV from measured ones on average (59% of the mean depth)."}, "values": {"host_band_gap_eV": 3.63, "stable_charges": null, "transition_levels": [{"charges": "+1/0", "above_valence_band_eV": null, "below_conduction_band_eV": null}]}}, "DD-RSH-CAM": {"method": {"name": "DD-RSH-CAM supercell at one k-point, with the atoms relaxed from where r²SCAN left them after a search in PBEsol, and corrected for its size, with r²SCAN's changes of energy in a larger supercell of 117 atoms", "program": "Our DFT code, after the semilocal runs in VASP 6.6.1, with our own scripts for the search, the relaxations and the size correction", "known_error": "As it's run here, against 31 measured levels of 4d and 5d metals on a site (21 in Si or Ge), this method was 0.17 eV off on average, or 13% of the gap (32% at worst), and mostly too high, where guessing mid-gap is 25% off. Any that it didn't find in the gap (6) count as at its edge. That passed our mark. It gave no value for 2 more. As it's run here, 20 levels of single donors were 0.15 eV from measured ones on average, or 50% of their mean depth, and mostly too deep. The tests of the method as it's run here weren't blind: the calculation, and our rules for which values count, were refined after results on those cases had been seen, though nothing was fitted to them. With an earlier build of VASP, no larger supercell and the atoms held, a blind test missed our pass mark on 17 donors, whose depths were 0.19 eV from measured ones on average (79% of the mean depth)."}, "values": {"host_band_gap_eV": 5.13, "stable_charges": null, "transition_levels": [{"charges": "+1/0", "above_valence_band_eV": null, "below_conduction_band_eV": null}]}}}, "formation_energy_from_the_elements_in_mid_gap": {"about": "The guest comes from its element at 0 K, and any atom that it replaces returns to its own, so no compound limits their chemical potentials. The Fermi level is in the middle of HSE06's gap, and each method has its own lowest charge there. The elements have r²SCAN's structures and magnetic orders in each method, but for weak moments and moves worth under 0.05 eV, and any change that r²SCAN found in a larger supercell is added in each. Unless it's noted otherwise, the r²SCAN and rev-vdW-DF2 values are VASP's, shifted by our DFT code's difference from it on single points in r²SCAN. The HSE06 value comes from the same code and supercells as its levels, with no dispersion forces. The rev-vdW-DF2 value comes from single points in VASP on r²SCAN's structures and spins, at each charge within 0.5 eV of the lowest in r²SCAN. HSE06's and rev-vdW-DF2's formation energies haven't been checked against measurements. HSE06's value rests on elemental Ce and Nb, and a hybrid is poorly suited to a metal with partly filled d bands.", "r²SCAN": {"program": "VASP, shifted towards our DFT code", "charge": 1, "energy_eV": 1.95}, "HSE06": {"program": "our DFT code", "charge": 1, "energy_eV": 2.12, "by_charge_with_fermi_level_at_valence_band_top_eV": {"+1": 0.3}}, "rev-vdW-DF2": {"program": "VASP, shifted towards our DFT code", "charge": 1, "energy_eV": 2.07}, "agreement": {"on_the_sign": "they agree", "spread_eV": 0.17, "spread_as_percent_of_the_mean_size": 8}}, "explaining_quantities": {"about": "These are for the first supercell, and the charges that came out stable, except those whose energy is only an estimate. Each functional relaxes from the last one's structure, and stops once it's predicted to gain under 8 meV more (16 in r²SCAN, after its first step), so distances may be a few hundredths of an Å off its own minimum, or still the last one's. One k-point can split bonds that should be equal, by as much as 6% for a soft centre in a narrow gap, and so a splitting of that size doesn't show a real distortion. A guest's move off its site may be false too. Orbitals are Kohn–Sham ones at the supercell's one k-point, which misses the band edges, and count from that functional's own valence-band top with no correction for the cell's charge, so they aren't transition levels. The nearest atoms needn't all be bonded.", "host_band_edges_on_r²SCAN's_structure_with_the_mean_potentials_aligned": {"r²SCAN": {"valence_band_top_eV": 0.0, "conduction_band_bottom_eV": 2.16}, "HSE06": {"valence_band_top_eV": -0.56, "conduction_band_bottom_eV": 3.07}}, "host_static_permittivity_in_r²SCAN_principal_values": [28.2, 28.2, 28.2], "r²SCAN": {"moments_and_shares": "within VASP's atomic spheres", "nearest_atoms_of_the_replaced_atom_Å": {"O": [2.35, 2.35, 2.35, 2.35, 2.35, 2.35, 2.35, 2.35]}, "by_charge": {"+2": {"is_settled": false, "nearest_atoms_Å": {"O": [1.92, 1.93, 1.93, 1.94, 2.42, 2.42, 2.56, 2.67]}, "guest_off_its_site_Å": 0.13, "largest_move_of_a_host_atom_Å": 0.5, "the_cell's_moment_μB": 1, "moment_on_the_guest_μB": -0.03, "highest_filled_orbital": {"eV": -0.05, "percent_on_the_guest": 0}, "lowest_empty_orbital": {"eV": 0.56, "percent_on_the_guest": 0}}, "+1": {"nearest_atoms_Å": {"O": [1.93, 1.93, 1.93, 1.94, 2.51, 2.52, 2.52, 2.66]}, "guest_off_its_site_Å": 0.04, "largest_move_of_a_host_atom_Å": 0.44, "the_cell's_moment_μB": 0, "highest_filled_orbital": {"eV": -0.08, "percent_on_the_guest": 0}, "lowest_empty_orbital": {"eV": 2.17, "percent_on_the_guest": 0}}, "0": {"is_settled": false, "nearest_atoms_Å": {"O": [1.92, 1.93, 1.93, 1.94, 2.49, 2.54, 2.6, 2.61]}, "guest_off_its_site_Å": 0.03, "largest_move_of_a_host_atom_Å": 0.45, "percent_of_the_trapped_carrier_on_the_guest": 0}}}, "HSE06": {"moments_and_shares": "Hirshfeld's and Voronoi's, in our DFT code", "nearest_atoms_of_the_replaced_atom_Å": {"O": [2.35, 2.35, 2.35, 2.35, 2.35, 2.35, 2.35, 2.35]}, "by_charge": {"+2": {"is_settled": false, "nearest_atoms_Å": {"O": [1.91, 1.91, 1.91, 1.91, 2.47, 2.64, 2.75]}, "guest_off_its_site_Å": 0.11, "largest_move_of_a_host_atom_Å": 0.55, "the_cell's_moment_μB": 1, "moment_on_the_guest_μB": -0.01, "highest_filled_orbital": {"eV": -0.08, "percent_on_the_guest": 0}, "lowest_empty_orbital": {"eV": 1.93, "percent_on_the_guest": 0}}, "+1": {"is_settled": false, "nearest_atoms_Å": {"O": [1.9, 1.9, 1.91, 1.91, 2.62, 2.63, 2.63, 2.7]}, "guest_off_its_site_Å": 0.02, "largest_move_of_a_host_atom_Å": 0.46, "the_cell's_moment_μB": 0, "highest_filled_orbital": {"eV": -0.08, "percent_on_the_guest": 0}, "lowest_empty_orbital": {"eV": 3.73, "percent_on_the_guest": 0}}, "0": {"is_settled": false, "nearest_atoms_Å": {"O": [1.89, 1.9, 1.91, 1.91, 2.55, 2.6, 2.67, 2.73]}, "guest_off_its_site_Å": 0.05, "largest_move_of_a_host_atom_Å": 0.5, "the_cell's_moment_μB": 1, "moment_on_the_guest_μB": 0.0, "highest_filled_orbital": {"eV": 2.79, "percent_on_the_guest": 0}, "lowest_empty_orbital": {"eV": 3.73, "percent_on_the_guest": 0}}}}, "DD-RSH-CAM": {"moments_and_shares": "Hirshfeld's and Voronoi's, in our DFT code", "nearest_atoms_of_the_replaced_atom_Å": {"O": [2.35, 2.35, 2.35, 2.35, 2.35, 2.35, 2.35, 2.35]}, "by_charge": {"+2": {"is_settled": false, "nearest_atoms_Å": {"O": [1.89, 1.89, 1.89, 1.9, 2.55, 2.57, 2.68, 2.78]}, "guest_off_its_site_Å": 0.08, "largest_move_of_a_host_atom_Å": 0.52, "the_cell's_moment_μB": 1, "moment_on_the_guest_μB": -0.02, "highest_filled_orbital": {"eV": -0.11, "percent_on_the_guest": 0}, "lowest_empty_orbital": {"eV": 2.84, "percent_on_the_guest": 1}}, "+1": {"is_settled": false, "nearest_atoms_Å": {"O": [1.88, 1.89, 1.89, 1.89, 2.69, 2.69, 2.7, 2.73]}, "guest_off_its_site_Å": 0.01, "largest_move_of_a_host_atom_Å": 0.48, "the_cell's_moment_μB": 0, "highest_filled_orbital": {"eV": -0.16, "percent_on_the_guest": 0}, "lowest_empty_orbital": {"eV": 5.23, "percent_on_the_guest": 0}}, "0": {"is_settled": false, "nearest_atoms_Å": {"O": [1.88, 1.89, 1.89, 1.89, 2.6, 2.66, 2.71, 2.78]}, "guest_off_its_site_Å": 0.04, "largest_move_of_a_host_atom_Å": 0.5, "the_cell's_moment_μB": 1, "moment_on_the_guest_μB": 0.0, "highest_filled_orbital": {"eV": 1.91, "percent_on_the_guest": 0}, "lowest_empty_orbital": {"eV": 5.23, "percent_on_the_guest": 0}}}}}, "structure": {"host": {"relaxed_in": "r²SCAN", "relaxed_by": "our DFT code", "cell": {"a": 5.438}, "sites": [["Ce", "4a", 0, 0, 0], ["O", "8c", 0.25, 0.25, 0.25]], "starting_structure": "a measured one from the Crystallography Open Database"}, "defect_in_r²SCAN": {"supercell_vectors_Å": [[-2.719, 5.438, 8.156], [8.156, 5.438, 2.719], [-8.156, 5.438, -2.719]], "the_16_nearest_atoms_from_the_guest_by_charge_Å": {"+2, not settled": [["O", 1.13, 1.05, 1.14], ["O", -1.19, 0.96, -1.18], ["O", 0.98, -1.21, -1.15], ["O", -1.16, -1.22, 0.97], ["O", 1.38, 1.36, -1.45], ["O", -1.44, 1.35, 1.4], ["O", 1.43, -1.57, 1.43], ["O", -1.54, -1.61, -1.49], ["Ce", 2.68, 2.62, -0.08], ["Ce", -0.07, 2.64, 2.71], ["Ce", -2.75, 2.61, 0.02], ["Ce", 2.69, -0.16, 2.71], ["Ce", -0.01, 2.63, -2.78], ["Ce", 2.67, -0.05, -2.75], ["Ce", -2.77, -0.07, 2.67], ["Ce", 0.0, -2.83, 2.67]], "+1": [["O", 1.11, 1.1, 1.13], ["O", 1.07, -1.13, -1.14], ["O", -1.15, 1.05, -1.14], ["O", -1.15, -1.12, 1.08], ["O", 1.42, 1.46, -1.47], ["O", 1.44, -1.5, 1.44], ["O", -1.46, 1.46, 1.45], ["O", -1.55, -1.56, -1.51], ["Ce", 2.67, 2.69, -0.06], ["Ce", 2.69, -0.07, 2.7], ["Ce", 2.68, 0.03, -2.73], ["Ce", -2.73, 2.69, 0.03], ["Ce", 0.02, -2.74, 2.68], ["Ce", -0.07, 2.71, 2.72], ["Ce", -2.75, 0.03, 2.7], ["Ce", 2.7, -2.75, 0.03]], "0, not settled": [["O", -1.1, 1.08, -1.15], ["O", 1.17, 1.1, 1.08], ["O", -1.13, -1.13, 1.09], ["O", 1.12, -1.09, -1.15], ["O", -1.39, 1.44, 1.48], ["O", 1.46, -1.5, 1.43], ["O", -1.49, -1.51, -1.5], ["O", 1.48, 1.52, -1.52], ["Ce", -2.69, 2.7, 0.01], ["Ce", 0.04, -2.72, 2.68], ["Ce", -2.72, 0.05, 2.69], ["Ce", 2.73, -0.06, 2.69], ["Ce", 2.72, 2.72, -0.08], ["Ce", -0.05, -2.71, -2.73], ["Ce", -0.05, 2.73, 2.71], ["Ce", 2.72, 0.05, -2.75]]}}}, "notes": {"on all the methods": ["Charges from +2 to −1 were calculated, in a supercell of 60 atoms whose images lie 10.2 Å apart. There, at one mean-value k-point, away from Γ, VASP relaxed 27 defect structures with PBEsol, and then, with r²SCAN, the best at each charge that the defect held. A relaxation stops, often at its first step in the second functional, once it is predicted to gain under 4 meV more in the first or 8 meV in the second (16 after its first step), and that gain is counted. One that runs out of steps may have up to 50 meV left. The size correction (after Kumagai and Oba) uses a static permittivity of 28. Of the structures in PBEsol, 16 began from random distortions, at charges of +2 and +1. Where PBEsol left other forms near the best there, the lowest few were relaxed in r²SCAN too. That stage found no clearly lower state that is counted.", "Only the nearest neighbours are listed, so longer bonds may be left out.", "Every value leaves out spin–orbit coupling, which in r²SCAN narrows the host's gap by 0.07 eV (3%).", "The host was relaxed with its symmetry kept. On a coarser k-mesh that both codes took, VASP's gap with the supercell's PAW files differs from our DFT code's in HSE06 by −0.149 eV (−4.1%), and in DD-RSH-CAM by −0.248 eV (−4.8%). The conduction-band bottom is set by our DFT code's gap, so depths below it from VASP's cells would change by as much against VASP's own.", "DD-RSH-CAM's share of exact exchange comes from the electronic permittivity in r²SCAN, and wasn't made self-consistent. Fitted to the screening in the random-phase approximation on r²SCAN's bands, its inverse range is 1.46 Å⁻¹.", "The search can still miss a lower structure. In 91 settled defects of a random sample, twelve further random starting structures at each charge that they held lowered the least energy at some Fermi level by over 0.1 eV in 11, in r²SCAN's first supercell. The median of those falls was 0.4 eV (17% of the gap), and the largest 1.9 eV. Counting unstable charges too, 27 of 424 states fell by over 0.1 eV. This record's values include no such further random structures.", "To scale any error here, 0.1 eV is 2.8% of this crystal's gap in HSE06. The tests and other runs of ours that the methods' notes cite mostly used earlier builds of the programs."], "on r²SCAN": ["Aligned by the mean electrostatic potential, HSE06's valence-band top lies 0.56 eV below r²SCAN's, and its conduction-band bottom 0.91 eV above r²SCAN's, whose gap is 2.16 eV with the supercell's settings. Unless it is said below, a deep level stays put while those edges move, so its depth changes by that edge's shift.", "With r²SCAN, VASP also relaxed the states that are stable or nearly so in a larger supercell, of 117 atoms whose images lie 12.8 Å apart, and corrected them likewise. That changed their energies by +0.10 eV at +2, +0.04 eV at +1, +0.11 eV at 0 with the electron trapped and +0.04 eV at 0 with the electron trapped in another way. The results include those changes, while the structures and the relaxation that follows a capture are the first cell's. Any other charge takes the change of the nearest one that was repeated without a trapped carrier. Counting from the valence-band top, the first cell alone gave (+2/+1) at 0.59 eV; (+1/0) at 3.20 eV. Not all of that is settled.", "It isn't known whether the defect can turn negative.", "At a charge of +1, it has 7 O at 1.93 to 2.52 Å, where Ce had 8 O at 2.35 Å (of which 1 O is now 2.66 Å away). At a charge of +2, with one unpaired electron and 46% of the atoms' spin on one O, it has 6 O at 1.92 to 2.42 Å, where Ce had 8 O at 2.35 Å (of which 2 O are now 2.56 to 2.67 Å away). At a charge of 0 the defect has the localised electron. 88% of its orbital is on one Ce. The Ce's 8 bonds to O, of 2.26 to 2.55 Å, lengthen by between 0.00 and 0.08 Å.", "The following capture's numbers are only for information, and aren't settled, since the energy of one of its two charges isn't. At a charge of +2 the defect can capture an electron from the conduction-band bottom, which frees 3.11 eV. The atoms then move, by 2.1 amu^½ Å in mass-weighted distance, and give 0.62 eV to phonons, so the emission peaks at 2.49 eV. Of that relaxation, 0.14 eV is the correction for the cell's size, mostly for the ions' polarisation beyond it. The motion and its forces are only those within the cell. By the forces that set off that motion, the phonons' mean energy is 47 meV, and so the Huang–Rhys factor is 13. That makes the band 0.40 eV wide at half its height in the cold, and 0.47 eV at 300 K. The two states' parabolas cross 2.5 eV up, which is the classical barrier to capture without light. Any error in HSE06's gap passes into these energies.", "Where Nb has a partly filled d or f shell, its levels are less sure, since r²SCAN misplaces such a shell. Much of the conduction-band bottom lies on Ce, whose 4f levels r²SCAN misplaces, so the defect's levels are less sure than usual. At a charge of −1 the extra electrons spread widely from each of the search's usual starting structures that settled in PBEsol, whose conduction band lies too low. A DX centre isn't ruled out.", "At a charge of +2 the last hole lies on the host, is repelled by the defect, and is bound by less than the valence-band top moves from r²SCAN to HSE06, so that charge isn't counted. An electron traps itself beside it by 0.36 eV, and in the perfect crystal by 0.25 eV, so the defect hardly binds it, and the energy and levels at a charge of 0 aren't counted. Whether a charge more positive than +1 is stable isn't known, since that turns on an energy that this method can't give.", "These numbers aren't settled, and are only for information. With the Fermi level at the valence-band top, the formation energy came out at −2.38 eV at a charge of +2 and 1.41 eV at 0. A localised carrier's energy is from an orbital of the distorted cell without it, and moves with its band edge from r²SCAN to HSE06. Counted from the valence-band top, the runs put the level (+2/+1) at 0.52 eV and the level (+1/0) at 3.27 eV.", "O₂ is taken as no richer than at 1000 K and 1 bar, and all else is at 0 K. With the Fermi level less than 1.86 eV above the valence-band top its energy is below zero, so it would form until it had pushed the Fermi level back.", "HSE06 often makes so wide a gap too narrow, by a few tenths of an eV or, in the widest, by over 2 eV, so levels may lie further from one edge or both than is given, and one just inside the true gap may be missed. The edges' error also passes into the formation energies of charged states, and of those with a shallow or localised carrier.", "The chemical potentials rest on energies at 0 K in r²SCAN, by our DFT code, of the elements, the host and any competing phases, each relaxed within its symmetry and searched for lower magnetic states in small cells. Those phases were picked from lists of known and predicted crystals by earlier calculations and learned potentials' estimates, so one may have been missed. Unmeasured cells that seem to be only the host with a little of the guest weren't counted.", "The formation energy depends only on the difference between the two chemical potentials, and other pairs may give the same."], "on HSE06": ["Our DFT code then relaxed the perfect cell and three of the defect's structures in HSE06, on the same lattice. The perfect cell's atoms hardly moved. The valence-band top is the perfect cell's highest level, moved by HSE06's step from its k-point to the true top, and the gap of 3.6 eV is HSE06's by our DFT code.", "The study in r²SCAN has these doubts. At a charge of +2 the last hole lies on the host, is repelled by the defect, and is bound by less than the valence-band top moves from r²SCAN to HSE06, so that charge isn't counted. An electron traps itself beside it by 0.36 eV, and in the perfect crystal by 0.25 eV, so the defect hardly binds it, and the energy and levels at a charge of 0 aren't counted. Whether a charge more positive than +1 is stable isn't known, since that turns on an energy that this method can't give. The hybrid started only from its structures, so a level beside a charge of 0 isn't settled here either.", "A charge of +2 isn't counted, since in r²SCAN the last carrier at +2 lies on the host, and is repelled by the defect.", "At each structure's end our DFT code searched for a lower electronic state, with the net spin free. The atoms were held in that search, so it can miss a state that is lower only once they have moved. For the states that count it found none more than 0.03 eV lower.", "With r²SCAN, VASP also relaxed the states that are stable or nearly so in a larger supercell, of 117 atoms whose images lie 12.8 Å apart, and corrected them likewise. That changed their energies by +0.10 eV at +2, +0.04 eV at +1 and +0.04 eV at 0. HSE06 wasn't run in that cell, and its energies at those charges are given the same changes. Any other charge takes the change of the nearest one that was repeated without a trapped carrier. Where its own electron is spread and not trapped, that state takes the change of the one without it.", "As the Fermi level rises through the gap, the defect's charge seems to go from +2 to +1, then 0. (+2/+1) isn't settled, and came out 0.48 eV above the valence-band top and 3.15 eV below the conduction-band bottom. (+1/0) isn't settled, and came out 3.12 eV above the valence-band top and 0.51 eV below the conduction-band bottom. No negative state was found to be stable in the gap (but no starting structure put a second electron into the first one's distortion).", "Counting from the valence-band top, the study from r²SCAN's energies, in the same gap, has (+2/+1) at 0.52 eV; (+1/0) at 3.26 eV. That study's energy at a charge of 0 isn't plain r²SCAN's, whose self-interaction tends to spread a carrier. The trapped electron's energy is taken from its orbital, as calculated in the same structure without that carrier. Not all of that study's levels are settled.", "At a charge of +1, it has 4 O at 1.90 Å, where Ce had 8 O at 2.35 Å (of which 4 O are now 2.62 to 2.70 Å away). At a charge of +2, with one unpaired electron and 67% of the atoms' spin on one O, it has 6 O at 1.91 to 2.50 Å, where Ce had 8 O at 2.35 Å (of which 2 O are now 2.64 to 2.75 Å away). At a charge of 0, with one unpaired electron and 92% of the atoms' spin on one Ce, it has 5 O at 1.89 to 2.55 Å, where Ce had 8 O at 2.35 Å (of which 3 O are now 2.60 to 2.73 Å away).", "The defect's own relaxation in HSE06 gained 0.11 eV at +2, 0.14 eV at +1 and 0.15 eV at 0. With self-interaction taken out, the study in r²SCAN traps an electron 0.36 eV from the conduction-band bottom, at a charge of 0. Methods can differ by half an eV or more on such a carrier, even on one structure.", "The following capture's numbers are only for information, and aren't settled, since its level isn't. At a charge of 0 the defect can capture a hole from the valence-band top, which frees 3.12 eV. The atoms then move, by 1.6 amu^½ Å in mass-weighted distance, and give 0.87 eV to phonons, so the emission peaks at 2.25 eV. Of that relaxation, 0.20 eV is the correction for the cell's size, mostly for the ions' polarisation beyond it. The motion and its forces are only those within the cell. By the forces that set off that motion, the phonons' mean energy is 64 meV, and so the Huang–Rhys factor is 14. That makes the band 0.55 eV wide at half its height in the cold, and 0.60 eV at 300 K. The two states' parabolas cross 1.5 eV up, which is the classical barrier to capture without light. Any error in HSE06's gap passes into these energies.", "Where Nb has a partly filled d or f shell, its levels are less sure, since its starting structures and spins come from semilocal functionals, and a hybrid too can misplace such a shell. Much of the conduction-band bottom lies on Ce, whose 4f levels r²SCAN misplaces, so the defect's levels are less sure than usual. At a charge of −1 the extra electrons spread widely from each of the search's usual starting structures that settled in PBEsol, whose conduction band lies too low. A DX centre isn't ruled out.", "HSE06 often makes so wide a gap too narrow, by a few tenths of an eV or, in the widest, by over 2 eV, so levels may lie further from one edge or both than is given, and one just inside the true gap may be missed.", "The search can miss holes that are trapped on separate anions, and the hybrid was given a further start for them only where its notes say so, on one choice of atoms. So a state with several holes may lie lower than any here, by some tenths of an eV or more, which would move or add levels on the valence band's side."], "on DD-RSH-CAM": ["Our DFT code then relaxed the perfect cell and three of the defect's structures in DD-RSH-CAM, on the same lattice. The perfect cell's atoms hardly moved. The valence-band top is the perfect cell's highest level, moved by DD-RSH-CAM's step from its k-point to the true top, and the gap of 5.1 eV is DD-RSH-CAM's by our DFT code. DD-RSH-CAM's share of exact exchange falls from 100% at short range to 15% at long range, which is the inverse of the crystal's electronic permittivity, and is half way between at 0.3 Å. Where a band edge is made of f levels, DD-RSH-CAM's gap can be far too wide. In our tests of CeO₂ and ThO₂, whose f shells are empty, it is 5.0 and 7.3 eV, where HSE06 gives 3.6 and 6.1.", "The study in r²SCAN has these doubts. At a charge of +2 the last hole lies on the host, is repelled by the defect, and is bound by less than the valence-band top moves from r²SCAN to HSE06, so that charge isn't counted. An electron traps itself beside it by 0.36 eV, and in the perfect crystal by 0.25 eV, so the defect hardly binds it, and the energy and levels at a charge of 0 aren't counted. Whether a charge more positive than +1 is stable isn't known, since that turns on an energy that this method can't give. The hybrid started only from its structures, so a level beside a charge of 0 isn't settled here either.", "A charge of +2 isn't counted, since in r²SCAN the last carrier at +2 lies on the host, and is repelled by the defect.", "At each structure's end our DFT code searched for a lower electronic state, with the net spin free. The atoms were held in that search, so it can miss a state that is lower only once they have moved. For the states that count it found none more than 0.03 eV lower.", "With r²SCAN, VASP also relaxed the states that are stable or nearly so in a larger supercell, of 117 atoms whose images lie 12.8 Å apart, and corrected them likewise. That changed their energies by +0.10 eV at +2, +0.04 eV at +1 and +0.04 eV at 0. DD-RSH-CAM wasn't run in that cell, and its energies at those charges are given the same changes. Any other charge takes the change of the nearest one that was repeated without a trapped carrier. Where its own electron is spread and not trapped, that state takes the change of the one without it.", "As the Fermi level rises through the gap, the defect's charge seems to go from +2 to +1, then 0. (+2/+1) isn't settled, and came out 0.98 eV above the valence-band top and 4.16 eV below the conduction-band bottom. (+1/0) isn't settled, and came out 3.56 eV above the valence-band top and 1.58 eV below the conduction-band bottom. No negative state was found to be stable in the gap (but no starting structure put a second electron into the first one's distortion).", "Counting from the valence-band top, the study from r²SCAN's energies, in HSE06's gap of 3.6 eV, has (+2/+1) at 0.52 eV; (+1/0) at 3.26 eV. That puts (+2/+1) 3.11 eV and (+1/0) 0.36 eV below HSE06's conduction-band bottom. That study's energy at a charge of 0 isn't plain r²SCAN's, whose self-interaction tends to spread a carrier. The trapped electron's energy is taken from its orbital, as calculated in the same structure without that carrier. Not all of that study's levels are settled.", "At a charge of +1, it has 4 O at 1.88 Å, where Ce had 8 O at 2.35 Å (of which 4 O are now 2.69 to 2.73 Å away). At a charge of +2, with one unpaired electron and 74% of the atoms' spin on one O, it has 5 O at 1.89 to 2.55 Å, where Ce had 8 O at 2.35 Å (of which 3 O are now 2.57 to 2.78 Å away). At a charge of 0, with one unpaired electron and 98% of the atoms' spin on one Ce, it has 4 O at 1.89 Å, where Ce had 8 O at 2.35 Å (of which 4 O are now 2.60 to 2.78 Å away).", "The defect's own relaxation in DD-RSH-CAM gained 0.34 eV at +2, 0.37 eV at +1 and 0.43 eV at 0. With self-interaction taken out, the study in r²SCAN traps an electron 0.36 eV from the conduction-band bottom, at a charge of 0. Methods can differ by half an eV or more on such a carrier, even on one structure.", "The following capture's numbers are only for information, and aren't settled, since its level isn't. At a charge of 0 the defect can capture a hole from the valence-band top, which frees 3.56 eV. The atoms then move, by 1.7 amu^½ Å in mass-weighted distance, and give 1.00 eV to phonons, so the emission peaks at 2.56 eV. Of that relaxation, 0.21 eV is the correction for the cell's size, mostly for the ions' polarisation beyond it. The motion and its forces are only those within the cell. By the forces that set off that motion, the phonons' mean energy is 65 meV, and so the Huang–Rhys factor is 15. That makes the band 0.60 eV wide at half its height in the cold, and 0.65 eV at 300 K. The two states' parabolas cross 1.6 eV up, which is the classical barrier to capture without light. Any error in DD-RSH-CAM's gap passes into these energies.", "Where Nb has a partly filled d or f shell, its levels are less sure, since its starting structures and spins come from semilocal functionals, and a hybrid too can misplace such a shell. Much of the conduction-band bottom lies on Ce, whose 4f levels r²SCAN misplaces, so the defect's levels are less sure than usual. At a charge of −1 the extra electrons spread widely from each of the search's usual starting structures that settled in PBEsol, whose conduction band lies too low. A DX centre isn't ruled out.", "The search can miss holes that are trapped on separate anions, and the hybrid was given a further start for them only where its notes say so, on one choice of atoms. So a state with several holes may lie lower than any here, by some tenths of an eV or more, which would move or add levels on the valence band's side."]}, "run_times": ["HSE06 single point, with a search for lower states, in our DFT code, 2 runs (60 atoms): 238 to 368 s each on 8 vCPUs (AMD EPYC, Intel Xeon).", "HSE06 relaxation, with a search for lower states, in our DFT code, 4 runs (60 atoms): 157 to 9,764 s each on 8 vCPUs (AMD EPYC, Intel Xeon).", "HSE06 band edges of the host in our DFT code (3 atoms): 9 s on 16 vCPUs (AMD EPYC).", "DD-RSH-CAM single point, with a search for lower states, in our DFT code, 2 runs (60 atoms): 713 to 804 s each on 8 vCPUs (AMD EPYC, Intel Xeon).", "DD-RSH-CAM relaxation, with a search for lower states, in our DFT code, 5 runs (60 atoms): 226 to 6,512 s each on 8 vCPUs (AMD EPYC).", "DD-RSH-CAM band edges of the host in our DFT code (3 atoms): 10 s on 16 vCPUs (AMD EPYC).", "HSE06 single point of a reference in our DFT code, 2 runs (1 atoms): 20 to 25 s each on 8 vCPUs (AMD EPYC).", "r²SCAN single point, with a search for lower states, in our DFT code, 4 runs (60 atoms): 40 to 123 s each on 8 vCPUs (AMD EPYC, Intel Xeon).", "r²SCAN single point of a reference in our DFT code, 2 runs (1 atoms): 3 to 5 s each on 8 vCPUs (AMD EPYC).", "G₀W₀ of the host in our DFT code (3 atoms): 9 s on 16 vCPUs (AMD EPYC).", "G₀W₀ of a doped supercell in our DFT code (60 atoms): 119 s on 16 vCPUs (Intel Xeon)."]}